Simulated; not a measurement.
{"formula": "Na5Al3F14", "space_group": "P4/mnc", "property": "formation and cohesive energy", "units": {"formation energy": "eV per atom", "cohesive energy": "eV per atom"}, "notes": ["The measured volume is a single paper's, mostly at room temperature, and other papers' can differ from it by 1 or 2%.", "These energies are for 0 K, without zero-point motion, and without spin–orbit coupling unless their method names it.", "The starting structure is a measured one from the Crystallography Open Database, with 44 atoms in the primitive cell.", "A method without structure_from relaxed the crystal itself. Its time sums all of its runs on this crystal, with any search of magnetic orders. A method with structure_from starts from that ground state, whose runs its time leaves out, and so does one with relaxed_again_from, which then relaxes the crystal by its own method. Runs on elements and free atoms, which many crystals share, are mostly left out too. Machines differ, so like runs' times can differ severalfold. K-points are counted before symmetry."], "calculated": {"learned potentials": [{"method": "MACE-MPA-0 (a learned potential that was trained on PBE), at its own relaxed structure and not DFT's", "program": "UPET 0.3.1; MACE 0.3.16; ASE 3.30", "values": {"formation energy": -3.231}, "vCPU_hours": 0.62, "longest_run": "The learned potentials MACE-MPA-0, PET-MAD, PET-OMat and PET-OMATPES, relaxation in each (44 atoms): 58 s on 4 vCPUs (AMD EPYC)", "time_is_shared_with": ["PET-MAD", "PET-OMATPES", "PET-OMat"]}, {"method": "PET-MAD (a learned potential that was trained on r²SCAN), at its own relaxed structure and not DFT's", "program": "UPET 0.3.1; MACE 0.3.16; ASE 3.30", "values": {"formation energy": -3.534}, "vCPU_hours": 0.62, "longest_run": "The learned potentials MACE-MPA-0, PET-MAD, PET-OMat and PET-OMATPES, relaxation in each (44 atoms): 58 s on 4 vCPUs (AMD EPYC)", "time_is_shared_with": ["PET-OMATPES", "PET-OMat", "MACE-MPA-0"]}, {"method": "PET-OMat (a learned potential that was trained on PBE), at its own relaxed structure and not DFT's", "program": "UPET 0.3.1; MACE 0.3.16; ASE 3.30", "values": {"formation energy": -3.231}, "vCPU_hours": 0.62, "longest_run": "The learned potentials MACE-MPA-0, PET-MAD, PET-OMat and PET-OMATPES, relaxation in each (44 atoms): 58 s on 4 vCPUs (AMD EPYC)", "time_is_shared_with": ["PET-MAD", "PET-OMATPES", "MACE-MPA-0"]}, {"method": "PET-OMATPES (a learned potential that was trained on r²SCAN), at its own relaxed structure and not DFT's", "program": "UPET 0.3.1; MACE 0.3.16; ASE 3.30", "values": {"formation energy": -3.537}, "vCPU_hours": 0.62, "longest_run": "The learned potentials MACE-MPA-0, PET-MAD, PET-OMat and PET-OMATPES, relaxation in each (44 atoms): 58 s on 4 vCPUs (AMD EPYC)", "time_is_shared_with": ["PET-MAD", "PET-OMat", "MACE-MPA-0"]}], "the local density approximation": [{"method": "LDA", "program": "our DFT code", "notes": ["Its PAW files were made for PBE, and in tests two programs' LDA formation energies typically differed by 0.01 eV per atom, and by 0.02 in oxides."], "values": {"formation energy": -3.468}, "volume_above_measured_percent": -6.9, "vCPU_hours": 0.31, "longest_run": "Our DFT code, LDA single point with band energies (44 atoms, 36 k-points, bands at 33 k-points): 42 s on 16 vCPUs (Intel Xeon)"}], "GGAs": [{"method": "BLYP", "program": "our DFT code", "values": {"formation energy": -3.382}, "volume_above_measured_percent": 7.2, "vCPU_hours": 0.22, "longest_run": "Our DFT code, BLYP single point (44 atoms, 36 k-points, spin-polarised): 27 s on 4 vCPUs (AMD EPYC)"}, {"method": "PBE", "program": "VASP 6.6.1", "values": {"formation energy": -3.226}, "volume_above_measured_percent": 5.3}, {"method": "PBE", "program": "our DFT code", "values": {"formation energy": -3.224}, "volume_above_measured_percent": 5.2, "vCPU_hours": 0.29, "longest_run": "Our DFT code, PBE relaxation (44 atoms, 36 k-points, 7 steps): 30 s on 16 vCPUs (AMD EPYC)"}, {"method": "PBEsol", "program": "our DFT code", "values": {"formation energy": -3.242}, "volume_above_measured_percent": 0.4, "vCPU_hours": 0.39, "longest_run": "Our DFT code, PBEsol single point with band energies (44 atoms, 36 k-points, bands at 34 k-points): 52 s on 16 vCPUs (Intel Xeon)"}, {"method": "PBEsol", "program": "VASP 6.6.1", "values": {"formation energy": -3.245}, "volume_above_measured_percent": 0.7}, {"method": "revPBE", "program": "our DFT code", "values": {"formation energy": -3.118}, "volume_above_measured_percent": 11.4, "vCPU_hours": 0.22, "longest_run": "Our DFT code, revPBE single point (44 atoms, 36 k-points, spin-polarised): 28 s on 4 vCPUs (AMD EPYC)"}, {"method": "RPBE", "program": "our DFT code", "values": {"formation energy": -3.124}, "volume_above_measured_percent": 12.3, "vCPU_hours": 0.23, "longest_run": "Our DFT code, RPBE single point (44 atoms, 36 k-points, spin-polarised): 28 s on 4 vCPUs (AMD EPYC)"}], "GGAs with dispersion forces": [{"method": "BEEF-vdW", "program": "VASP 6.6.1", "values": {"formation energy": -3.362}, "volume_above_measured_percent": 6.4}, {"method": "optB86b-vdW", "program": "VASP 6.6.1", "values": {"formation energy": -3.38}, "volume_above_measured_percent": 0.5}, {"method": "optB88-vdW", "program": "VASP 6.6.1", "values": {"formation energy": -3.466}, "volume_above_measured_percent": 0.3}, {"method": "PBE+D3", "program": "our DFT code", "values": {"formation energy": -3.267}, "volume_above_measured_percent": 1.3, "vCPU_hours": 0.23, "longest_run": "Our DFT code, PBE+D3 single point (44 atoms, 36 k-points, spin-polarised): 28 s on 4 vCPUs (AMD EPYC)"}, {"method": "rev-vdW-DF2", "program": "VASP 6.6.1", "values": {"formation energy": -3.362}, "volume_above_measured_percent": 1.1}, {"method": "revPBE+D3", "program": "our DFT code", "values": {"formation energy": -3.199}, "volume_above_measured_percent": 3.4, "vCPU_hours": 0.3, "longest_run": "Our DFT code, revPBE+D3 relaxation (44 atoms, 36 k-points, 6 steps): 29 s on 16 vCPUs (AMD EPYC)"}, {"method": "rVV10", "program": "VASP 6.6.1", "values": {"formation energy": -3.385}, "volume_above_measured_percent": 0.9}, {"method": "vdW-DF-cx", "program": "VASP 6.6.1", "values": {"formation energy": -3.317}, "volume_above_measured_percent": 2.3}, {"method": "vdW-DF2", "program": "VASP 6.6.1", "values": {"formation energy": -3.544}, "volume_above_measured_percent": 4.2}, {"method": "vdW-DF3-opt2", "program": "VASP 6.6.1", "values": {"formation energy": -3.388}, "volume_above_measured_percent": -0.1}, {"method": "BEEF-vdW, with its ensemble's spread", "program": "VASP 6.6.1", "relaxed_again_from": "r²SCAN", "uncertainty_of_the_calculation": {"formation energy": 0.26}, "values": {"formation energy": -3.362}}], "meta-GGAs": [{"method": "LAK", "program": "VASP 6.6.1", "values": {"formation energy": -3.602}, "volume_above_measured_percent": -3.7}, {"method": "MS2", "program": "VASP 6.6.1", "values": {"formation energy": -3.236}, "volume_above_measured_percent": -1.4}, {"method": "OFR2", "program": "VASP 6.6.1", "notes": ["In our tests this functional took one or more elements, which it isn't run on, to energies that seem too low by over 0.1 eV per atom. A compound could do the same."], "values": {"formation energy": -3.205}, "volume_above_measured_percent": -2.4}, {"method": "revTPSS", "program": "VASP 6.6.1", "notes": ["In our tests this functional took one or more elements, which it isn't run on, to energies that seem too low by over 0.1 eV per atom. A compound could do the same."], "values": {"formation energy": -3.212}, "volume_above_measured_percent": 2.8}, {"method": "r²SCAN", "program": "our DFT code", "values": {"formation energy": -3.52, "cohesive energy": 4.81}, "volume_above_measured_percent": -2.0, "vCPU_hours": 0.64, "longest_run": "Our DFT code, r²SCAN single point (44 atoms, 36 k-points, spin-polarised): 46 s on 16 vCPUs (Intel Xeon)"}, {"method": "r²SCAN", "program": "VASP 6.6.1", "values": {"formation energy": -3.541, "cohesive energy": 4.81}, "volume_above_measured_percent": -2.5}, {"method": "r²SCAN", "program": "ABINIT 10.8.3", "notes": ["With this program's PAW files, the formation energies of some oxides, nitrides and fluorides lay 0.04 to 0.07 eV per atom from another program's in tests."], "values": {"formation energy": -3.507}, "volume_above_measured_percent": -1.3}, {"method": "r²SCAN+D3", "program": "our DFT code", "values": {"formation energy": -3.545}, "volume_above_measured_percent": -3.6, "vCPU_hours": 0.45, "longest_run": "Our DFT code, r²SCAN+D3 relaxation (44 atoms, 36 k-points, 7 steps): 28 s on 16 vCPUs (Intel Xeon)"}, {"method": "r²SCAN+D4", "program": "our DFT code", "values": {"formation energy": -3.538}, "volume_above_measured_percent": -2.8, "vCPU_hours": 0.49, "longest_run": "Our DFT code, r²SCAN+D4 single point (44 atoms, 96 k-points): 43 s on 16 vCPUs (Intel Xeon)"}, {"method": "r²SCAN+rVV10", "program": "our DFT code", "values": {"formation energy": -3.553, "cohesive energy": 4.89}, "volume_above_measured_percent": -3.8, "vCPU_hours": 0.43, "longest_run": "Our DFT code, r²SCAN+rVV10 relaxation (44 atoms, 36 k-points, 6 steps): 25 s on 16 vCPUs (Intel Xeon)"}, {"method": "r²SCAN-L", "program": "VASP 6.6.1", "notes": ["In our tests this functional took one or more elements, which it isn't run on, to energies that seem too low by over 0.1 eV per atom. A compound could do the same."], "values": {"formation energy": -3.363}, "volume_above_measured_percent": -2.1}, {"method": "SCAN", "program": "VASP 6.6.1", "values": {"formation energy": -3.555}, "volume_above_measured_percent": -3.8}], "hybrid functionals": [{"method": "B3LYP", "program": "our DFT code", "values": {"formation energy": -3.553}, "volume_above_measured_percent": 2.6, "vCPU_hours": 1.4, "longest_run": "Our DFT code, B3LYP relaxation (44 atoms, 8 k-points, 7 steps): 2.4 min on 16 vCPUs (Intel Xeon)"}, {"method": "HSE06", "program": "our DFT code", "values": {"formation energy": -3.387}, "volume_above_measured_percent": 1.2, "vCPU_hours": 1.6, "longest_run": "Our DFT code, HSE06 relaxation (44 atoms, 8 k-points, 5 steps): 2.1 min on 16 vCPUs (Intel Xeon)"}, {"method": "HSE06", "program": "VASP 6.6.1", "values": {"formation energy": -3.378}, "volume_above_measured_percent": 1.5}, {"method": "HSE06+D3", "program": "our DFT code", "values": {"formation energy": -3.427}, "volume_above_measured_percent": -3.1, "vCPU_hours": 0.98, "longest_run": "Our DFT code, HSE06+D3 relaxation (44 atoms, 8 k-points, 5 steps): 49 s on 16 vCPUs (AMD EPYC)"}, {"method": "HSEsol", "program": "our DFT code", "values": {"formation energy": -3.418}, "volume_above_measured_percent": -2.4, "vCPU_hours": 2.2, "longest_run": "Our DFT code, HSEsol relaxation (44 atoms, 8 k-points, 5 steps): 4.8 min on 16 vCPUs (Intel Xeon)"}, {"method": "PBE0", "program": "our DFT code", "values": {"formation energy": -3.398}, "volume_above_measured_percent": 1.3, "vCPU_hours": 1.7, "longest_run": "Our DFT code, PBE0 relaxation (44 atoms, 8 k-points, 5 steps): 2.6 min on 16 vCPUs (AMD EPYC)"}, {"method": "r²SCAN0", "program": "our DFT code", "values": {"formation energy": -3.615}, "volume_above_measured_percent": -3.4, "vCPU_hours": 1.2, "longest_run": "Our DFT code, r²SCAN0 relaxation (44 atoms, 8 k-points, 5 steps): 78 s on 16 vCPUs (Intel Xeon)"}, {"method": "r²SCANh", "program": "our DFT code", "values": {"formation energy": -3.559}, "volume_above_measured_percent": -2.6, "vCPU_hours": 1.3, "longest_run": "Our DFT code, r²SCANh relaxation (44 atoms, 8 k-points, 5 steps): 80 s on 16 vCPUs (Intel Xeon)"}], "quantum Monte Carlo and coupled clusters": [{"method": "diffusion Monte Carlo", "program": "QMCPACK 4.4.0; Quantum ESPRESSO 7.5", "structure_from": "r²SCAN", "uncertainty_of_the_calculation": {"cohesive energy": 0.07}, "values": {"cohesive energy": 4.87}}]}, "without_a_value": [{"methods": ["AM05 in VASP"], "why": "It ran, and gave no value of this that we count. Its report says: Elemental F couldn't be calculated in AM05, so there is no formation energy."}, {"methods": ["AFQMC on cohesion, on r²SCAN in our DFT code"], "why": "Our set-up doesn't run it: Its cell has over 96 electrons to be walked, which is too many for the memory that a run is given here, in the larger basis that a cohesive energy needs."}, {"methods": ["the RPA on formation and cohesion, on r²SCAN in our DFT code"], "why": "Our set-up doesn't run it: For the cell of this crystal, with 44 atoms in 501 Å³, one of the RPA's runs could outlast the 20 hours on 32 vCPUs that a run is given here. The time also goes by a cell's electrons and its symmetry."}]}